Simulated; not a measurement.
{"formula": "MoS2", "space_group": "P6_3/mmc", "property": "point defect", "of": {"defect": "interstitial As"}, "method": {"name": "r²SCAN+rVV10 supercell at one k-point, searched from several starting structures in PBEsol, corrected for its size, and set against HSE06's band edges, with the energies of the states that are stable or nearly so from a larger supercell of 114 atoms", "program": "VASP 6.6.1, with our DFT code for the band edges and the permittivity, and pydefect 0.10.1 for the correction", "known_error": "This sort of defect wasn't checked systematically, but donors' levels deeper than 0.1 eV were 0.4 eV from measured ones on average, and anion vacancies' 0.6 eV; formation energies were 0.5 eV off for Schottky and Frenkel pairs, nearly all in halides, and a like calculation of neutral oxygen vacancies was 0.8 eV off; those tests had no larger supercell."}, "notes": ["Charges from +3 to −3 were calculated, in a supercell of 54 atoms whose images lie 9.5 Å apart. There, at one mean-value k-point, away from Γ, VASP relaxed 30 defect structures with PBEsol, and then, with r²SCAN+rVV10, the best at each charge that the defect held. A relaxation stops, often at its first step in the second functional, once it is predicted to gain under 4 meV more in the first or 8 meV in the second, and that gain is counted. One that runs out of steps may have up to 50 meV left. The size correction (after Kumagai and Oba) uses a static permittivity of 5.8 to 14.8 by axis.", "Each charge's spin was chosen at a k-point that splits degenerate levels, and in PBEsol unless another came close there, so a higher one may be the true one. Only its likeliest places were calculated, so a lower one may have been missed. Only the nearest neighbours are listed, so longer bonds may be left out."], "caution": "The crystal's structure or ground state is in some doubt; see the notes after the results.", "structure": {"cell": {"a": 3.173, "c": 12.435}, "sites": [["Mo", "2c", "1/3", "2/3", 0.25], ["S", "4f", "1/3", "2/3", 0.6249]], "relaxed_in": "r²SCAN+rVV10", "starting_structure": "a measured one from the Crystallography Open Database"}, "values": {"host_band_gap_eV": 1.47, "stable_charges": null, "transition_levels": [{"charges": "+3/+2", "above_valence_band_eV": null, "below_conduction_band_eV": null}, {"charges": "+2/+1", "above_valence_band_eV": null, "below_conduction_band_eV": null}, {"charges": "+1/-1", "above_valence_band_eV": null, "below_conduction_band_eV": null}], "formation_energy_with_fermi_level_at_valence_band_top_eV": {"+3": null, "+2": null, "+1": 3.84, "0": 4.57, "-1": 5.18, "-2": 6.98}, "formation_energy_with_fermi_level_in_mid_gap_eV": 4.44, "growth_for_these_energies": {"favours_the_defect": "most", "chemical_potentials_from_elements_at_0_K_eV": {"As": 0.0}, "in_equilibrium_with": ["elemental As"]}, "unpaired_electrons": {"+3": 0, "+2": 1, "+1": null, "-1": 0}}, "ground_state": {"method": "r²SCAN+rVV10", "program": "our DFT code", "energy_above_hull_meV_per_atom": 0, "magnetic_order": "none"}, "notes_on_the_results": {"notes": ["Aligned by the mean electrostatic potential, HSE06's valence-band top lies 0.28 eV below r²SCAN+rVV10's, and its conduction-band bottom 0.18 eV above r²SCAN+rVV10's, whose gap is 1.02 eV with the supercell's settings. Unless it is said below, a deep level stays put while those edges move, so its depth changes by that edge's shift.", "With r²SCAN+rVV10, VASP also relaxed the states that are stable or nearly so in a larger supercell, of 114 atoms whose images lie 13.8 Å apart, and corrected them likewise. That changed their energies by +0.46 eV at +3, +0.25 eV at +2, +0.19 eV at +1, −0.02 eV at 0 and −0.02 eV at −1. Left free in that cell, the defect and its images dragged whole layers along, by 0.2 Å at a charge of +2 and 0.2 Å at a charge of +1, as one defect in a large crystal couldn't. So those changes are from a second relaxation, with the mean position of each layer's distant atoms held in its plane, which ended 0.03 and 0.10 eV higher. In a large crystal the layers' shear near the defect might regain part of that. In the first supercell the layers slid too, at a charge of +2 and +1, so the change there includes undoing that, and any structure that is described for such a charge has that slide. The results include those changes, while the structures, the relaxation that follows a capture and the energy of any state that wasn't run there are the first cell's. Counting from the valence-band top, the first cell alone gave (+3/+2) at 0.29 eV; (+2/+1) at 0.59 eV; (+1/−1) at 0.77 eV. Not all of that is settled. A still larger cell might move (+3/+2) and (+1/−1) by up to as much again, either way.", "At so high a charge as +3, a cell of twice the volume isn't known to be more accurate than the first, so what rests on its change there is less sure.", "At a charge of −1, it has 1 S at 2.06 Å and 3 Mo at 2.40 to 2.47 Å, and one S atom has moved 1.6 Å away from it. At a charge of +1, it has 6 S at 2.40 to 2.71 Å. At a charge of +2, with one unpaired electron and 68% of the atoms' spin on one As and two Mo, it has 6 S at 2.43 to 2.60 Å. At a charge of +3, it has 6 S at 2.46 Å.", "The following capture's numbers are only for information, and aren't settled, since the energy of one of its two charges isn't. At a charge of +2 the defect can capture an electron from the conduction-band bottom, which frees 0.95 eV. The atoms then move, by 4.9 amu^½ Å in mass-weighted distance, and give 0.09 eV to phonons, so the emission peaks at 0.86 eV. They relax too little within the cell for the phonons' energy to be told from noise, but by a classical estimate the band is 0.16 eV wide at half its height at 300 K. As it came, that energy is 21 meV, for a Huang–Rhys factor of 4.1, which is only for information. The two states' parabolas cross 2.1 eV up, which is the classical barrier to capture without light. Any error in HSE06's gap passes into these energies. With so little relaxation the barrier can't be told from noise either. In our tests in GaN, this method's emission peaks were 0.15 to 0.9 eV too low.", "At a charge of +1 at least one starting structure didn't settle, or rearranged the whole cell, and is left out. The spin isn't settled, since in the first supercell, with two unpaired electrons the charge of +1 lies only about 0.04 eV higher than with none. The search stops at a charge of +3, though the defect has more electrons to lose. So a level may be missing, and the formation energy too high where the Fermi level is low.", "This method gives each carrier all of its band edge's move from r²SCAN to HSE06, or none of it, though a carrier may really take a part. Carriers that several atoms near the defect share, or that spread widely only in the larger supercell, are given none, which may leave the calculated state too low at a charge of +3, +2 and +1. So the energy at a charge of +3 or +2 turns on that, and isn't settled. That leaves the list of stable charges and the levels (+3/+2), (+2/+1) and (+1/−1) unsettled.", "These numbers aren't settled, and are only for information. The charges that came out stable are +3, +2, +1 and −1. With the Fermi level at the valence-band top, the formation energy came out at 3.24 eV at a charge of +3, 3.31 eV at +2 and 8.49 eV at −3. Counted from the valence-band top, the runs put the level (+3/+2) at 0.08 eV, the level (+2/+1) at 0.53 eV and the level (+1/−1) at 0.67 eV.", "The remaining notes are on the crystal's structure and ground state.", "At its size, the gap in r²SCAN+rVV10 is typically 20 to 40% too narrow, by our tests, and can be under half the real one."]}, "run_times": {"this_property": ["Our DFT code, r²SCAN single point, 2 runs (6 atoms): 4 s (98 k-points) and 9 s (432 k-points) on 4 vCPUs (Intel Xeon).", "Our DFT code, r²SCAN single point with band energies, 4 runs (6 atoms): from 7 s (98 k-points, bands at 8 k-points) to 11 s (98 k-points, bands at 79 k-points) on 4 vCPUs (Intel Xeon), summing to 34 s.", "Our DFT code, HSE06 single point with band energies (6 atoms, 243 k-points, bands at 4 k-points): 47 s on 16 vCPUs (Intel Xeon).", "Our DFT code, r²SCAN DFPT Γ-point phonons, permittivity and Born charges with their ground state (6 atoms, 243 k-points, further k-points of its own for the field's response): 12 s on 16 vCPUs (Intel Xeon).", "pydefect, finite-size charge corrections, 42 runs: 2 to 4 s each on 4 vCPUs (AMD EPYC), summing to 1.8 min.", "Its runs, timed or not, include those on the perfect crystal, and any on an element, but not those behind its hull of competing phases."]}}